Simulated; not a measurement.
{"formula": "AgScF4", "space_group": "P2_1/c", "property": "orbital make-up of the electronic states", "method": {"name": "r²SCAN, with Löwdin's projections of the states", "program": "our DFT code", "known_error": "In our tests on 61 crystals, our DFT code and VASP agreed within 0.05 eV on a centre and 1 point on a share nine times in ten, but another choice of orbitals often changes a share by 10 to 60% of itself, and typically moves a centre by 0.1 eV, or by 0.3 for an early metal's d and 0.7 for a metal's p."}, "notes": ["Our DFT code projects the states on free atoms' orbitals, made orthogonal by Löwdin's method, and our own script averages over energy, so counts and shares are approximate.", "A shell's centre is the mean energy of the middle 80% of its filled states, over all its element's atoms, and its marks are the means around their 10% and 90% points. Its count includes its share of the bonds, so a formally empty shell has one too.", "What a shell has below the lowest energy that is counted, as in the 2s bands of N, O and F, is left out, so its count can be short.", "Energies are from the valence-band top, and states are counted down to −12 eV. A shell may have gaps between its marks, so its centre is a mean and needn't be a level. Weight in a distant band can pull a mark far out, and the centre too.", "The shares of the highest filled and the lowest empty state are means over any states that are degenerate with them. Those within 0.3 eV can differ, since a flatter band nearby can outweigh that state.", "The d shell of Sc is wide enough to take in part of the neighbours' states, so its weight in the filled states can be too high.", "The remaining notes are on the crystal's structure and ground state.", "r²SCAN puts Cu's and Ag's filled d levels too high, so such a compound's gap is typically 1 to 2 eV too narrow, and can close."], "caution": "Some of these results are doubtful; see the notes after them.", "values": {"filled_shells": {"Ag 4d": {"electrons_per_atom": 9.9, "centre_eV": -1.13, "lower_mark_eV": -2.5, "upper_mark_eV": -0.3}, "Sc 3d": {"electrons_per_atom": 1.0, "centre_eV": -5.3, "lower_mark_eV": -6.1, "upper_mark_eV": -3.6}, "F 2p": {"electrons_per_atom": 5.6, "centre_eV": -4.53, "lower_mark_eV": -5.7, "upper_mark_eV": -3.3}}, "shares_within_0.3_eV_of_the_valence_band_top_percent": {"Ag 4d": 78, "F 2p": 18, "Sc 3d": 1, "the rest": 2}, "shares_within_0.3_eV_of_the_conduction_band_bottom_percent": {"F 2p": 4, "Ag 4d": 2, "Sc 3d": 2, "the rest": 92}, "shares_of_the_highest_filled_state_percent": {"Ag 4d": 75, "F 2p": 23, "the rest": 1}, "shares_of_the_lowest_empty_state_percent": {"F 2p": 3, "Ag 4d": 2, "Sc 3d": 2, "the rest": 93}}, "structure": {"cell": {"a": 5.923, "b": 5.212, "c": 5.621, "beta": 99.41}, "sites": [["Ag", "2a", 0, 0, 0], ["Sc", "2d", 0.5, 0, 0.5], ["F", "4e", 0.1905, 0.1426, 0.3977], ["F", "4e", 0.3978, 0.6931, 0.2809]], "relaxed_in": "r²SCAN", "starting_structure": "a calculated one from the Open Quantum Materials Database"}, "ground_state": {"method": "r²SCAN", "program": "our DFT code", "energy_above_hull_meV_per_atom": 25, "magnetic_order": "none"}, "notes_on_the_results": {"notes": ["The rest of the states lies in shells that aren't named, such as most elements' outer s, or in no orbital, as between the atoms. At the conduction-band bottom it is so large that the named shells are a poor description. Most metals' empty p shells aren't projected on, so their neighbours' counts and shares take in part of that weight."]}, "run_times": {"this_property": ["Our DFT code, r²SCAN single point with density of states (12 atoms, 5×5×5 k-mesh, 1,100-point k-mesh for the density of states): 19 s on 16 vCPUs (AMD EPYC)."]}}